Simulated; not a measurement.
{"formula": "CaMgAg", "space_group": "Cmcm", "property": "orbital make-up of the electronic states", "method": {"name": "r²SCAN, with Löwdin's projections of the states", "program": "our DFT code", "known_error": "In our tests on 61 crystals, our DFT code and VASP agreed within 0.05 eV on a centre and 1 point on a share nine times in ten, but another choice of orbitals often changes a share by 10 to 60% of itself, and typically moves a centre by 0.1 eV, or by 0.3 for an early metal's d and 0.7 for a metal's p."}, "notes": ["Our DFT code projects the states on free atoms' orbitals, made orthogonal by Löwdin's method, and our own script averages over energy, so counts and shares are approximate.", "A shell's centre is the mean energy of the middle 80% of its filled states, over all its element's atoms, and its marks are the means around their 10% and 90% points. Its count includes its share of the bonds, so a formally empty shell has one too.", "Energies are from the Fermi level, and states are counted down to −12 eV. A shell may have gaps between its marks, so its centre is a mean and needn't be a level. Weight in a distant band can pull a mark far out, and the centre too.", "Densities of states are of both spins, and are converged to about 5%, except beside narrow peaks and in dips. Those at the Fermi level are averaged over about 0.1 eV, so beside a steep edge they take in its tail.", "The empty d shell of Ca is projected on for the shares, and not for the counts.", "The d shell of Ca is wide enough to take in part of the neighbours' states, so its weight at the Fermi level can be too high."], "caution": "Some of these results are doubtful; see the notes after them.", "structure": {"cell": {"a": 4.52, "b": 10.906, "c": 6.073}, "sites": [["Ca", "4c", 0, 0.2942, 0.25], ["Mg", "4a", 0, 0, 0], ["Ag", "4c", 0, 0.584, 0.25]], "relaxed_in": "r²SCAN", "starting_structure": "a calculated one from the Open Quantum Materials Database"}, "values": {"filled_shells": {"Ag 4d": {"electrons_per_atom": 9.9, "centre_eV": -5.16, "lower_mark_eV": -5.5, "upper_mark_eV": -4.8}}, "states_at_the_fermi_level_per_eV_per_atom": 0.51, "mean_states_per_eV_per_atom_in_ranges_from_the_fermi_level": {"−1.5 to 0 eV": 0.42, "−0.3 to 0 eV": 0.5, "0 to 0.3 eV": 0.48, "0 to 1.5 eV": 0.62}, "shares_at_the_fermi_level_percent": {"Ca 3d": 35, "Ag 4d": 2, "the rest": 63}, "states_at_the_fermi_level_per_eV_per_atom_of_its_element": {"Ca 3d": 0.55, "Ag 4d": 0.024}}, "ground_state": {"method": "r²SCAN", "program": "our DFT code", "energy_above_hull_meV_per_atom": 14, "magnetic_order": "none"}, "notes_on_the_results": {"notes": ["Within 1.5 eV of the Fermi level the density of states, per eV and atom and averaged over about 0.1 eV, is highest (0.86) at +1.35 eV. Within 1.5 eV of the Fermi level it is lowest (0.33) at the lower end of that range.", "The rest of the states lies in shells that aren't named, such as most elements' outer s, or in no orbital, as between the atoms. At the Fermi level it is so large that the named shells are a poor description. Most metals' empty p shells aren't projected on, so their neighbours' counts and shares take in part of that weight.", "The remaining notes are on the crystal's structure and ground state.", "The crystal's relaxation began in space group Pnma with 12 atoms in the primitive cell, and ended within 0.03 Å of the higher symmetry of space group Cmcm.", "The crystal lies 14 meV per atom above another structure of this formula, one from OQMD in space group Pnma."]}, "run_times": {"this_property": ["Our DFT code, r²SCAN single point with density of states, 2 runs (6 atoms, 486 k-points, 2,816-point k-mesh for the density of states): 18 to 36 s each on 16 vCPUs (Intel Xeon).", "Of these, the runs added for the analysis of the shells (methods run: r²SCAN) used 4.8 vCPU-minutes.", "Of these, the runs added for the analysis of the Fermi level (methods run: r²SCAN) used 9.6 vCPU-minutes.", "A calculation may also rest on runs that weren't added for it."]}}